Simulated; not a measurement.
{"formula": "Y4SiS3", "space_group": "Pm-3m", "property": "orbital make-up of the electronic states", "method": {"name": "r²SCAN, with Löwdin's projections of the states", "program": "our DFT code", "known_error": "In our tests on 61 crystals, our DFT code and VASP agreed within 0.05 eV on a centre and 1 point on a share nine times in ten, but another choice of orbitals often changes a share by 10 to 60% of itself, and typically moves a centre by 0.1 eV, or by 0.3 for an early metal's d and 0.7 for a metal's p."}, "notes": ["Our DFT code projects the states on free atoms' orbitals, made orthogonal by Löwdin's method, and our own script averages over energy, so counts and shares are approximate.", "A shell's centre is the mean energy of the middle 80% of its filled states, over all its element's atoms, and its marks are the means around their 10% and 90% points. Its count includes its share of the bonds, so a formally empty shell has one too.", "Energies are from the Fermi level, and states are counted down to −17 eV. A shell may have gaps between its marks, so its centre is a mean and needn't be a level. Weight in a distant band can pull a mark far out, and the centre too.", "Densities of states are of both spins, and are converged to about 5%, except beside narrow peaks and in dips. Those at the Fermi level are averaged over about 0.1 eV, so beside a steep edge they take in its tail.", "The rest of the states lies in shells that aren't named, such as most elements' outer s, or in no orbital, as between the atoms. Most metals' empty p shells aren't projected on, so their neighbours' counts and shares take in part of that weight.", "The d shell of Y is wide enough to take in part of the neighbours' states, so its weight in the filled states and at the Fermi level can be too high."], "caution": "The crystal's structure or ground state is in some doubt; see the notes after the results.", "values": {"filled_shells": {"Y 4d": {"electrons_per_atom": 2.1, "centre_eV": null, "lower_mark_eV": null, "upper_mark_eV": -0.5}, "Si 3p": {"electrons_per_atom": 3.2, "centre_eV": -2.11, "lower_mark_eV": -3.4, "upper_mark_eV": -1.1}, "S 3p": {"electrons_per_atom": 4.7, "centre_eV": -5.21, "lower_mark_eV": -6.1, "upper_mark_eV": -4.3}}, "states_at_the_fermi_level_per_eV_per_atom": 0.3, "mean_states_per_eV_per_atom_in_ranges_from_the_fermi_level": {"−1.5 to 0 eV": 0.21, "−0.3 to 0 eV": 0.33, "0 to 0.3 eV": 0.32, "0 to 1.5 eV": 0.48}, "shares_at_the_fermi_level_percent": {"Y 4d": 80, "S 3p": 7, "Si 3p": 6, "the rest": 7}, "states_at_the_fermi_level_per_eV_per_atom_of_its_element": {"Y 4d": 0.49, "Si 3p": 0.14, "S 3p": 0.06}}, "structure": {"cell": {"a": 5.617}, "sites": [["Y", "1a", 0, 0, 0], ["Y", "3c", 0, 0.5, 0.5], ["Si", "1b", 0.5, 0.5, 0.5], ["S", "3d", 0.5, 0, 0]], "relaxed_in": "r²SCAN", "starting_structure": "a calculated one from the Alexandria database"}, "ground_state": {"method": "r²SCAN", "program": "our DFT code", "energy_above_hull_meV_per_atom": 11, "magnetic_order": "none"}, "notes_on_the_results": {"notes": ["Part of Y 4d lies far down, among the s bands, which pull its lower mark down to −9.9 eV, and can pull its centre too, which comes out at −3.70 eV, so neither is given as a value.", "Within 1.5 eV of the Fermi level the density of states, per eV and atom and averaged over about 0.1 eV, is highest (0.75) at the upper end of that range. Within 1.5 eV of the Fermi level it is lowest (0.063) at −1.20 eV.", "The remaining notes are on the crystal's structure and ground state.", "The crystal lies 11 meV per atom above another structure of this formula, one from the Materials Project in space group I4/mmm."]}, "run_times": {"this_property": ["Our DFT code, r²SCAN single point with density of states (8 atoms, 7×7×7 k-mesh, 12×12×12 k-mesh for the density of states): 20 s on 4 vCPUs (Intel Xeon)."]}}